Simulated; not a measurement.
{"formula": "Ba2CuO2F", "space_group": "R-3m", "property": "band gap under pressure", "method": {"name": "r²SCAN, from cells of slightly less and more volume with the shape and atoms relaxed, at 0 K", "program": "dft", "known_error": "In our tests of r²SCAN on nine mostly stiff crystals without moments, the gap's dE/d ln V was on average 1.0 eV from the measured one and its dE/dP 7 meV per GPa, though a soft crystal's error per GPa can be many times that."}, "notes": ["The remaining notes are on the crystal's structure and ground state.", "r²SCAN binds monovalent Cu in oxides too weakly against divalent Cu and the metal, by about 0.1 eV for each Cu atom in our test against measurement. So it makes Cu₂O unstable against CuO and Cu, though the real one is stable.", "r²SCAN puts Cu's and Ag's filled d levels too high, so such a compound's gap is typically 0.8 to 1.5 eV too narrow, and can close."], "structure": {"cell": {"a": 4.224, "c": 25.057}, "sites": [["Ba", "6c", 0, 0, 0.2329], ["Cu", "3a", 0, 0, 0], ["O", "6c", 0, 0, 0.0714], ["F", "3b", 0, 0, 0.5]], "relaxed_in": "r²SCAN", "starting_structure": "a calculated one, made by putting other elements into a structure from the Materials Project or the Crystallography Open Database and relaxing it with the learned potential PET-OMat"}, "values": {"gap_slope_with_pressure_meV_per_GPa": -28.2, "gap_slope_with_log_volume_eV": 1.29, "least_direct_gap_slope_with_log_volume_eV": 1.18, "hydrostatic_bulk_modulus_GPa": 45.8}, "ground_state": {"method": "r²SCAN", "program": "dft", "energy_above_hull_meV_per_atom": 23, "band_gap_eV": 2.54, "magnetic_order": "none"}, "notes_on_the_results": {"notes": ["With 2% less and more volume (steps of 0.02 in ln V), and the shape and atoms relaxed, the pressure changes by +0.94 and −0.89 GPa, which is a bulk modulus of 45.8 GPa. Each 1% of volume changes a by 0.11% and c by 0.78%.", "The r²SCAN gap changes by −26 meV when squeezed and by +26 meV when stretched, so dE/d ln V is 1.29 eV and dE/dP is −28.2 meV per GPa.", "The least direct gap changes by −23 meV when squeezed and by +24 meV when stretched, so its dE/d ln V is 1.18 eV and its dE/dP is −25.8 meV per GPa."]}, "run_times": {"this_property": ["r²SCAN relaxation in a fixed cell, 7 runs (6 atoms, 392 k-points): from 10 s (2 steps) to 22 s (4 steps) on 4 vCPUs (AMD EPYC), summing to 1.7 min.", "r²SCAN single point with band energies, 3 runs (6 atoms, 100 k-points, bands at 39 k-points): 9 to 10 s each on 4 vCPUs (AMD EPYC), summing to 28 s.", "Together these used 8.5 vCPU-minutes."]}}